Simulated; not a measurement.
{"formula": "Sr4Se3S", "space_group": "R-3m", "property": "point defect", "of": {"defect": "S on Se's site", "site": ["Se", "6c", 0, 0, 0.2486]}, "method": {"name": "HSE06 supercell at one k-point, with the atoms held where r²SCAN+rVV10 left them after a search in PBEsol, and corrected for its size", "program": "VASP 6.6.1, with our DFT code for the band gap and the permittivities, and pydefect 0.10.1 for the correction"}, "notes": ["VASP then ran HSE06 on one of the defect's structures and on the perfect cell, with the atoms held. Those are the states that were stable in r²SCAN or might become so, and the hybrid hasn't tested any other charge. The valence-band top is the perfect cell's highest level, moved by r²SCAN's step from its k-point to the true top, and the gap of 3.1 eV is HSE06's by our DFT code.", "An electron that might trap itself beside it wasn't sought. Only the nearest neighbours are listed, so longer bonds may be left out.", "The remaining notes are on the crystal's structure and ground state.", "The gap in r²SCAN+rVV10 is typically 20 to 30% too narrow, by our tests."], "caution": "Some of these results are doubtful; see the notes after them.", "values": {"host_band_gap_eV": 3.09, "stable_charges": [0], "transition_levels": []}, "structure": {"cell": {"a": 4.373, "c": 42.869}, "sites": [["Sr", "6c", 0, 0, 0.127], ["Sr", "6c", 0, 0, 0.3757], ["Se", "3a", 0, 0, 0], ["Se", "6c", 0, 0, 0.2486], ["S", "3b", 0, 0, 0.5]], "relaxed_in": "r²SCAN+rVV10", "starting_structure": "a calculated one from the Materials Project"}, "ground_state": {"method": "r²SCAN+rVV10", "program": "our DFT code", "energy_above_hull_meV_per_atom": 4, "magnetic_order": "none"}, "notes_on_the_results": {"notes": ["Charges from +2 to −2 were calculated, in a supercell of 56 atoms whose images lie 11.6 Å apart. There, at one mean-value k-point, away from Γ, VASP relaxed 17 defect structures with PBEsol, and then, with r²SCAN+rVV10, the best at each charge that the defect held. A relaxation stops, often at its first step in the second functional, once it is predicted to gain under 4 meV more in the first or 8 meV in the second, and that gain is counted. One that runs out of steps may have up to 50 meV left. The size correction (after Kumagai and Oba) uses a static permittivity of 10.2. Of two sites it is on the one that is lowest at a charge of 0, by 0.00 eV in PBEsol. Its other charges were started only there, and on another site its levels may differ.", "The defect is neutral at every Fermi level, with no level found in the gap. No positive state was found to be stable in the gap. No negative state was found to be stable in the gap.", "Counting from the valence-band top, the study from r²SCAN+rVV10's energies, in the same gap, has no level in the gap.", "At a charge of 0, it has 6 Sr at 3.06 Å, where Se had 6 Sr at 3.11 Å.", "HSE06 often makes so wide a gap too narrow, by a few tenths of an eV or, in the widest, by over 2 eV, so levels may lie further from one edge or both than is given, and one just inside the true gap may be missed."], "on_the_method": {"known_error": "This sort of defect wasn't checked systematically, but donors' levels deeper than 0.1 eV were 0.3 eV from measured ones on average, and anion vacancies' 0.5 eV."}}, "run_times": {"this_property": ["Our DFT code, r²SCAN single point, 2 runs (8 atoms): 5 s (49 k-points) and 12 s (196 k-points) on 4 vCPUs (AMD EPYC).", "Our DFT code, r²SCAN single point with band energies, 2 runs (8 atoms, 49 k-points): 9 s (bands at 9 k-points) and 11 s (bands at 41 k-points) on 4 vCPUs (AMD EPYC).", "Our DFT code, HSE06 single point with band energies (8 atoms, 49 k-points, bands at 1 k-point): 26 s on 16 vCPUs (AMD EPYC).", "Our DFT code, r²SCAN single point with band energies (8 atoms, 100 k-points, bands at 4 k-points): 16 s on 4 vCPUs (Intel Xeon).", "Our DFT code, r²SCAN DFPT Γ-point phonons, permittivity and Born charges with their ground state (8 atoms, 49 k-points, further k-points of its own for the field's response): 14 s on 16 vCPUs (AMD EPYC).", "pydefect, finite-size charge corrections, 18 runs: 2 to 3 s each on 4 vCPUs, summing to 47 s.", "Its runs, timed or not, include those on the perfect crystal, and the semilocal search for the defect's structures."]}}